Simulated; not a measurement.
{"formula": "FePa2GeO8", "space_group": "Cmmm", "property": "band gap", "method": {"name": "HSE06, without phonons or spin–orbit coupling, but for the values that name the coupling", "program": "dft", "known_error": "In our tests on 44 magnetic insulators of 3d metals, HSE06 missed the measured gap, mostly an edge of absorption, by 0.7 eV on average, and was usually too wide."}, "notes": ["Whether the gap is direct is judged in the zone of the magnetic cell, which is twice as large as the crystal's primitive cell and folds its bands.", "Excitations within a partly filled d shell can absorb light far below this gap.", "That is with the moments along c, and is only an estimate, since a magnet's band edges may be other states in the two methods.", "The remaining notes are on the crystal's structure and ground state.", "Few compounds of Pa have been made, so a missing competing phase is likelier than usual.", "r²SCAN+U can choose the wrong magnetic order, or give one to a crystal that really has none."], "structure": {"cell": {"a": 6.516, "b": 6.703, "c": 7.044}, "sites": [["Fe", "2a", 0, 0, 0], ["Pa", "4l", 0, 0.5, 0.2524], ["Ge", "2d", 0, 0, 0.5], ["O", "4g", 0.2991, 0, 0], ["O", "4h", 0.291, 0, 0.5], ["O", "8n", 0, 0.187, 0.2917]], "relaxed_in": "r²SCAN+U (U = 2.5 eV on Fe)", "starting_structure": "a calculated one from the Alexandria database"}, "values": {"band_gap_eV": 3.21, "gap_type": "indirect", "least_direct_gap_eV": 3.29, "band_gap_with_spin_orbit_eV": 3.16, "sizes_of_the_largest_moments_within_atomic_spheres_μB": {"Fe": 3.37}}, "ground_state": {"method": "r²SCAN+U", "program": "dft", "energy_above_hull_meV_per_atom": 102, "band_gap_eV": 2.46, "band_gap_with_spin_orbit_eV": 2.41, "magnetic_order": "antiferromagnetic"}, "notes_on_the_results": {"notes": ["The gap with spin–orbit coupling is HSE06's, less the 0.05 eV that the coupling takes from the gap in r²SCAN+U on this structure."]}, "run_times": {"this_property": ["HSE06 single point with band energies (24 atoms, 30 k-points, bands at 7 k-points, spin-polarised): 9.4 min on 16 vCPUs (Intel Xeon)."]}}